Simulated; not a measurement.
{"formula": "BaCaRu2O8", "space_group": "R-3", "property": "effective masses", "method": {"name": "r²SCAN without spin–orbit coupling or phonons, as the bare bands' conductivity masses, averaged over each edge's carriers at 300 K", "program": "The DFT code and BoltzTraP2 26.3.1"}, "notes": ["A carrier's mass is the harmonic mean over directions.", "The distance to the next band is the least at one k-point, among the states within 0.1 eV of the edge.", "The moments are held in their order, which a real crystal may have lost at 300 K. Another order, even of nearly the same energy, can halve or double a heavy mass.", "Values are capped at 50 mₑ. A heavier mass is only rough, and the interpolation's noise can make it far too light.", "The remaining notes are on the crystal's structure and ground state.", "r²SCAN can choose the wrong magnetic order, or give one to a crystal that really has none."], "caution": "Some of these results are doubtful; see the notes after them.", "values": {"electron_mass_mₑ": 6.6, "electron_masses_by_direction_mₑ": {"in the ab plane": 4.4, "along c": "over 50"}, "electron_density_of_states_mass_mₑ": 10, "effective_density_of_conduction_states_at_300_K_per_cm3": 7.9e+20, "distance_to_the_next_conduction_band_of_its_spin_eV": 0.0, "hole_mass_mₑ": 14, "hole_masses_by_direction_mₑ": {"in the ab plane": 9.2, "along c": "over 50"}, "hole_density_of_states_mass_mₑ": 13, "effective_density_of_valence_states_at_300_K_per_cm3": 1.2e+21, "distance_to_the_next_valence_band_of_its_spin_eV": 0.0}, "structure": {"cell": {"a": 5.374, "c": 22.233}, "sites": [["Ba", "3a", 0, 0, 0], ["Ca", "3b", 0, 0, 0.5], ["Ru", "6c", 0, 0, 0.2464], ["O", "6c", 0, 0, 0.3262], ["O", "18f", 0.0028, 0.3574, 0.4387]], "relaxed_in": "r²SCAN", "starting_structure": "a calculated one from the Alexandria database"}, "ground_state": {"method": "r²SCAN", "program": "dft", "energy_above_hull_meV_per_atom": 86, "magnetic_order": "antiferromagnetic"}, "notes_on_the_results": {"notes": ["Electrons: 4.42 mₑ in the ab plane and 980 along c, with a harmonic mean of 6.62. Their density-of-states mass, with all bands and valleys, is 9.96 mₑ. At the edge's own wavevector, the next band of its spin lies 0.17 eV higher. Among the states within 0.1 eV of the edge, that vertical distance falls to zero.", "Holes: 9.16 mₑ in the ab plane and 1400 along c, with a harmonic mean of 13.7. Their density-of-states mass, with all bands and valleys, is 13.1 mₑ. At the edge's own wavevector, the next band of its spin lies 0.11 eV lower. Among the states within 0.1 eV of the edge, that vertical distance falls to zero.", "The gap of these bands, 1.24 eV, is well under HSE06's, 2.56, so their edges may be other states than the real ones, or have other shapes.", "The magnetic cell is twice as large as the crystal's primitive cell. That folds the bands, so the next band can be the same one, brought from another wavevector.", "The remaining notes are on the crystal's structure and ground state.", "Without a U, the gap in r²SCAN of a compound with moments on an open d shell can be several times too narrow.", "The ground state leaves out spin–orbit coupling, which is strong on Ru, and can change or remove the moments, and with them the order and any gap."], "on_the_method": {"known_error": "We have no test on magnets or on bands as narrow as its electrons' and holes', whose masses depend strongly on the functional, and whose real carriers often hop as small polarons."}}, "run_times": {"this_property": ["r²SCAN single point with band energies, 5 runs (24 atoms, 98 k-points, spin-polarised): from 16 s (bands at 29 k-points) to 1.7 min (bands at 320 k-points) on 16 vCPUs (AMD EPYC), summing to 4.3 min.", "BoltzTraP2, band interpolation and Boltzmann transport (24 atoms, 16 bands, 242 irreducible k-points): 6 s on 4 vCPUs (AMD EPYC).", "Together these used 69 vCPU-minutes."]}}